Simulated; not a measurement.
{"formula": "Y4Ti2Nb2O15", "space_group": "Imm2", "property": "electronic permittivity and Born charges", "method": {"name": "HSE06 perturbation theory, with the ions held, on the structure from r²SCAN", "program": "dft", "known_error": "In our tests of HSE06 on 19 crystals without moments, the electronic permittivity was typically 2% from the measured one, and at worst 35% too low."}, "notes": ["The indices and the reflectance, at normal incidence, hold well below the gap and above the vibrations, and the polarisability is by Clausius and Mossotti's relation. A single permittivity is a mean over directions, and the single index and the reflectance follow from the mean electronic permittivity. The principal indices are listed lowest first, and the birefringence is their spread.", "Tensors have x along a and y in the plane of a and b, and a Born tensor is that of the atom at its site's listed position, with a row for each direction of the field. An element's sites are numbered in the structure's order.", "The remaining notes are on the crystal's structure and ground state.", "In a wide-gap oxide of Ti, V, Nb, Ta, Mo or W, the gap in r²SCAN is typically 0 to 15% below the measured edge of absorption, by our tests."], "caution": "Some of these results are doubtful; see the notes after them.", "structure": {"cell": {"a": 7.14, "b": 7.277, "c": 10.229}, "sites": [["Y", "4c", 0.2483, 0, 0], ["Y", "4d", 0, 0.2446, 0.2443], ["Ti", "4c", 0.2346, 0, 0.5086], ["Nb", "4d", 0, 0.2377, 0.7444], ["O", "2a", 0, 0, 0.1256], ["O", "2a", 0, 0, 0.4001], ["O", "2a", 0, 0, 0.6341], ["O", "2a", 0, 0, 0.8606], ["O", "2b", 0, 0.5, 0.0658], ["O", "2b", 0, 0.5, 0.3688], ["O", "2b", 0, 0.5, 0.6688], ["O", "8e", 0.2024, 0.3008, 0.8626], ["O", "8e", 0.2293, 0.2295, 0.6117]], "relaxed_in": "r²SCAN", "starting_structure": "a calculated one from the Alexandria database"}, "values": {"electronic_permittivity": 4.99, "refractive_index": 2.23, "principal_refractive_indices": [2.209, 2.222, 2.272], "birefringence": 0.063, "reflectance_below_the_gap": 0.146, "electronic_polarisability_Å3_per_formula_unit": 36.2, "electronic_permittivity_tensor": [[5.16, 0, 0], [0, 4.94, 0], [0, 0, 4.88]], "born_charges_e": [{"site": "Y1", "mean": 3.91, "tensor": [[3.91, 0, 0.1], [0, 3.82, 0], [0.02, 0, 4.0]]}, {"site": "Y2", "mean": 3.9, "tensor": [[4.04, 0, 0], [0, 3.9, 0.12], [0, 0.04, 3.77]]}, {"site": "Ti", "mean": 5.82, "tensor": [[6.54, 0, -0.1], [0, 5.53, 0], [-0.13, 0, 5.38]]}, {"site": "Nb", "mean": 6.8, "tensor": [[6.77, 0, 0], [0, 6.97, 0.41], [0, 0.46, 6.65]]}, {"site": "O1", "mean": -2.65, "tensor": [[-2.54, 0, 0], [0, -2.79, 0], [0, 0, -2.63]]}, {"site": "O2", "mean": -2.87, "tensor": [[-4.02, 0, 0], [0, -1.87, 0], [0, 0, -2.71]]}, {"site": "O3", "mean": -2.31, "tensor": [[-2.0, 0, 0], [0, -2.66, 0], [0, 0, -2.25]]}, {"site": "O4", "mean": -2.61, "tensor": [[-1.92, 0, 0], [0, -3.49, 0], [0, 0, -2.43]]}, {"site": "O5", "mean": -2.91, "tensor": [[-5.16, 0, 0], [0, -1.68, 0], [0, 0, -1.88]]}, {"site": "O6", "mean": -2.6, "tensor": [[-2.68, 0, 0], [0, -2.5, 0], [0, 0, -2.61]]}, {"site": "O7", "mean": -2.9, "tensor": [[-1.76, 0, 0], [0, -4.86, 0], [0, 0, -2.08]]}, {"site": "O8", "mean": -2.79, "tensor": [[-3.08, -0.59, -1.17], [-0.69, -2.22, -0.9], [-1.24, -0.85, -3.07]]}, {"site": "O9", "mean": -2.72, "tensor": [[-2.53, 0.18, 0.68], [0.12, -2.93, -0.61], [0.64, -0.54, -2.69]]}]}, "ground_state": {"method": "r²SCAN", "program": "dft", "energy_above_hull_meV_per_atom": 66, "magnetic_order": "none"}, "notes_on_the_results": {"notes": ["The structure's stability wasn't tested in HSE06. In r²SCAN a vibration at Γ is imaginary, at 63i cm⁻¹."]}, "run_times": {"this_property": ["HSE06 single point (23 atoms, 2×2×2 k-mesh): 15 s on 16 vCPUs (Intel Xeon).", "HSE06 DFPT permittivity and Born charges with their ground state (23 atoms, 2×2×2 k-mesh, further k-points of its own for the field's response): 2.6 min on 16 vCPUs (Intel Xeon).", "Together these used 46 vCPU-minutes."]}}